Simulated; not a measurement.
{"formula": "La4Ir3Ga", "space_group": "Pmm2", "property": "optical response and colour of a metal", "method": {"name": "r²SCAN", "program": "dft", "known_error": "In our tests on 21 metals, its reflectance near 633 nm missed the measured one by 4 percentage points in the median, but by 19 to 28 in copper, TiN and AuAl₂, and in an earlier test by 38 in VN."}, "notes": ["The spectrum is that of independent particles, without local fields or spin–orbit coupling. The free electrons' damping isn't calculated, but taken as 0.1 eV. The transitions between bands are smeared by 0.1 eV, and their lifetimes, which would smooth peaks and dips, are left out.", "A reflectance is a flat surface's at normal incidence, and the colour is that of its mirror reflection in daylight. They and ε are means over polarisations. The film is free-standing and has that mean ε, and the sunlight is AM1.5G. The sphere is far smaller than the wavelength, and a value for a range is a mean over photon energy.", "r²SCAN misplaces the f levels of La, so the transitions from or to them are unreliable.", "The lowest plasmon is taken as the first energy at which ε₁ rises through zero with an ε₂ under 2, or under 5 if that zero is sharp. The strongest peak of energy loss can lie far higher. Over 8 eV ε₁ often grazes zero, so the plasmon can be many eV wide, and another zero could have counted. Its energy hasn't been tested against measurement."], "structure": {"cell": {"a": 4.057, "b": 4.44, "c": 11.074}, "sites": [["La", "1a", 0, 0, 0], ["La", "1b", 0, 0.5, 0.2957], ["La", "1c", 0.5, 0, 0.5083], ["La", "1d", 0.5, 0.5, 0.7706], ["Ir", "1a", 0, 0, 0.7357], ["Ir", "1b", 0, 0.5, 0.5525], ["Ir", "1c", 0.5, 0, 0.203], ["Ga", "1d", 0.5, 0.5, 0.0823]], "relaxed_in": "r²SCAN", "starting_structure": "a calculated one from the Alexandria database"}, "values": {"unscreened_plasma_energy_of_free_electrons_eV": 3.13, "least_unscreened_plasma_energy_over_polarisations_eV": 2.16, "polarisation_of_plasmon_and_onset": "along b", "lowest_plasmon_eV": 11.67, "interband_onset_eV": null, "reflectance_percent": {"450 nm": 55, "550 nm": 56, "633 nm": 56, "650 nm": 56}, "permittivity_at_633_nm": {"ε1": 1.8, "ε2": 24}, "interband_ε2": {"0.5 eV": 58, "0.75 eV": 49, "1 eV": 38, "1.25 eV": 26, "1.5 eV": 27, "2 eV": 24, "3 eV": 14, "5 eV": 8.5}, "colour_CIELAB": {"L*": 79, "a*": 0, "b*": 1, "C*": 1}, "sunlight_absorbed_by_an_opaque_piece_percent": 42, "daylight_through_a_10_nm_film_percent": 20, "width_of_hyperbolic_range_eV": 0.0, "absorption_of_a_small_sphere_in_water_um2_per_um3": {"400 to 700 nm": 14, "700 to 1350 nm": 4.7}, "mean_interband_ε2_from_800_to_2500_nm": 38}, "ground_state": {"method": "r²SCAN", "program": "dft", "energy_above_hull_meV_per_atom": 47, "magnetic_order": "none"}, "notes_on_the_results": {"notes": ["The free electrons' plasma energy is 3.13 eV (3.5 along a, 3.5 along b and 2.2 along c). The plasmon is given for light polarised along b, where the crystal conducts best. That polarisation's ε₁ first rises through zero at 1.41 eV, but with an ε₂ of 28 that is too damped to count as a plasmon. The lowest zero that is sharp, or has little loss, is the plasmon at 11.67 eV.", "For light polarised along b, the ε₂ of the transitions between bands is already over 1 at 0.3 eV, the lowest energy that is looked at, so no onset is given. A clear window, in which it stays under 1 just above the plasmon, is looked for only where the plasmon lies under 5 eV.", "At 633 nm, by axis, ε is 2.3 + 23i along a, −2.5 + 24i along b and 5.7 + 26i along c. Depending on the polarisation, it reflects 54% along a, 58% along b and 55% along c, a contrast of 4 points.", "The absorption of a small sphere of it in water has no strong, clear peak between 0.5 and 5 eV, but rises to 63 μm² per μm³ by 5 eV. The sphere's plasmon needs ε₁ near −3.5 and a small ε₂.", "From 0.3 eV, the lowest energy that is looked at, to 1.41 eV, ε₁ is negative for one polarisation and positive for another, and that is the widest of several such stretches. But to count as hyperbolic it has to be larger in size than ε₂ in both, and no such range is 0.05 eV wide. Within that stretch it comes nearest at 0.89 eV, where ε is −2.2 + 38i along a, −26 + 51i along b and 26 + 48i along c."]}, "run_times": {"this_property": ["r²SCAN single point with independent-particle optics (8 atoms, 294 k-points, 147-point k-mesh for the optics, 176 bands, k·p interpolation between the k-points): 2.1 min on 4 vCPUs (AMD EPYC)."]}}